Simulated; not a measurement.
{"series": "XPS shifts: pairs of H in oxygen vacancies in amorphous In–Ga–Zn oxide (In:Ga:Zn = 1:4:1)", "what_changes": "the site", "about": "These values are gathered from the members' own records, and the series may have further members that aren't given here. A pair of members is compared in the methods that have both. The methods disagree on it if two put it in opposite orders, each by more than any stated margin, and it's otherwise too close to tell if one is within that margin. Signs are counted likewise. A percentage is null where the mean size is within the margin. Agreement between methods doesn't show that they're right.", "quantities": [{"quantity": "the change from the perfect film in the mean initial-state shift of the O within 4 Å of the defect at charge 0, in eV", "methods_and_checks": ["Plane-wave PAW DFT in VASP 6.6.1, with the potentials In_d, Ga_d_GW, Zn, O and H, at 450 eV, in a periodic amorphous cell of about 72 metal atoms, made self-consistent at the one k-point (¼, ¼, ¼). Each run begins with a rough one in PBEsol, which in a charged cell gives a BRMIX warning, as it starts from neutral atoms. Every run is a single point at a structure that r²SCAN relaxed in our DFT code, in a cell that a learned potential had quenched. A defect's structure is a minimum from a search about one site. It needn't be the lowest there, nor its charge the stable one. The cell has one defect for about 100 O, and a uniform background cancels any charge. Its O are matched to the perfect film's by the least movement, which also names any vacant site, and a distance from the defect is from the nearest of that site and its H. r²SCAN and LAK are meta-GGAs, and HSE06 is a screened hybrid. A shift is a core electron's binding energy, as XPS sees it, less its element's mean in the perfect cell. An initial-state shift has no hole, and is that of the depth of r²SCAN's 1s level, for the metals too. A shift with the hole comes from the cost in total energy of taking an electron from one atom's O 1s, In 3d, Ga 2p or Zn 2p shell and out of the cell, while the valence electrons relax, without spin, and the atoms and the other core electrons are held. That cost less the 1s level's depth is set against its mean over eight O, or two atoms of that metal, drawn at random from the perfect cell, and the difference is added to the initial-state shift. A defect's cell is aligned with the perfect one on the levels of the half of the atoms that lie furthest from the defect. The atoms described are any hydroxyl's O, the nearest metal to any H on metal and, where electrons are trapped, the nearby metal or pair of metals whose spheres gain most s electrons in r²SCAN. Beside an H, those must also match the metals that hold the electrons in our DFT code. If that leaves no O or no metal, the most changed one is added, which is that within 4 Å whose 1s level the defect moves most, up or down. In, Ga and Zn count as bonded to O within 2.65, 2.35 and 2.5 Å, and to H within 2.45, 2.2 and 2.25, and H to O within 1.3. An initial-state shift can have the wrong sign beside a defect: in our first 450 or so defects, r²SCAN's hole added 0.4 to 1.0 eV at a hydroxyl, and took 0.3 to 1.0 eV from a metal with trapped electrons, 0.2 ± 0.1 from a hydride's metal and 0.1 ± 0.2 from an O beside a vacancy. Beside a charged defect that was alone, with no free carriers, the shifts would be roughly 0.2 eV higher for each positive charge and lower for each negative one, which can be 100% of them, and that isn't added. The few drawn atoms leave the zero of the shifts with a hole unsure by about 0.04 eV, or 8% of a shift of 0.5 eV. In five defects' cells, a cutoff of 600 eV or four k-points moved r²SCAN's shifts by at most 0.01 eV, or 2% of their mean size. Between gases, such shifts were within about 5% of those of PySCF with all electrons, though each metal had only two or three gases. No larger cell was tried, and no second code has repeated a film. Against hydroxyls' measured O 1s shifts in eight crystalline hydroxides and oxyhydroxides, r²SCAN's were 14% (0.16 eV) off on average, mostly too small, which passes our bar of 25%. LAK's and HSE06's were 12% off. In amorphous InGaZnO₄, ZnGa₂O₄ and ZnAl₂O₄, seven separations of O 1s from a metal's line, less the same in that metal's own oxide, were 92% (0.23 eV) off in r²SCAN, which misses that bar, though the sources themselves scatter by 0.1 to 0.3 eV. The shifts of metal–metal bonds in GaSe and InSe had the right sign and were 33% too small, but are too few for a test. No shift at a vacancy or a hydride was checked."], "members": [{"member": "cell 1, site 158", "r²SCAN": -0.03}, {"member": "cell 2, site 164", "r²SCAN": -0.06}, {"member": "cell 3, site 134", "r²SCAN": 0.03}, {"member": "cell 4, site 108", "note": "Its form leaves a lasting rearrangement of the film.", "r²SCAN": 0.07}, {"member": "cell 5, site 133", "r²SCAN": 0.01}, {"member": "cell 6, site 131", "note": "Its form leaves a lasting rearrangement of the film.", "r²SCAN": -0.01}, {"member": "cell 7, site 161", "note": "Its form leaves a lasting rearrangement of the film.", "r²SCAN": 0.03}, {"member": "cell 8, site 91", "r²SCAN": 0.09}]}, {"quantity": "the change from the perfect film in the number of the cell's O with an initial-state shift of over +0.8 eV at charge 0", "methods_and_checks": ["Plane-wave PAW DFT in VASP 6.6.1, with the potentials In_d, Ga_d_GW, Zn, O and H, at 450 eV, in a periodic amorphous cell of about 72 metal atoms, made self-consistent at the one k-point (¼, ¼, ¼). Each run begins with a rough one in PBEsol, which in a charged cell gives a BRMIX warning, as it starts from neutral atoms. Every run is a single point at a structure that r²SCAN relaxed in our DFT code, in a cell that a learned potential had quenched. A defect's structure is a minimum from a search about one site. It needn't be the lowest there, nor its charge the stable one. The cell has one defect for about 100 O, and a uniform background cancels any charge. Its O are matched to the perfect film's by the least movement, which also names any vacant site, and a distance from the defect is from the nearest of that site and its H. r²SCAN and LAK are meta-GGAs, and HSE06 is a screened hybrid. A shift is a core electron's binding energy, as XPS sees it, less its element's mean in the perfect cell. An initial-state shift has no hole, and is that of the depth of r²SCAN's 1s level, for the metals too. A shift with the hole comes from the cost in total energy of taking an electron from one atom's O 1s, In 3d, Ga 2p or Zn 2p shell and out of the cell, while the valence electrons relax, without spin, and the atoms and the other core electrons are held. That cost less the 1s level's depth is set against its mean over eight O, or two atoms of that metal, drawn at random from the perfect cell, and the difference is added to the initial-state shift. A defect's cell is aligned with the perfect one on the levels of the half of the atoms that lie furthest from the defect. The atoms described are any hydroxyl's O, the nearest metal to any H on metal and, where electrons are trapped, the nearby metal or pair of metals whose spheres gain most s electrons in r²SCAN. Beside an H, those must also match the metals that hold the electrons in our DFT code. If that leaves no O or no metal, the most changed one is added, which is that within 4 Å whose 1s level the defect moves most, up or down. In, Ga and Zn count as bonded to O within 2.65, 2.35 and 2.5 Å, and to H within 2.45, 2.2 and 2.25, and H to O within 1.3. An initial-state shift can have the wrong sign beside a defect: in our first 450 or so defects, r²SCAN's hole added 0.4 to 1.0 eV at a hydroxyl, and took 0.3 to 1.0 eV from a metal with trapped electrons, 0.2 ± 0.1 from a hydride's metal and 0.1 ± 0.2 from an O beside a vacancy. Beside a charged defect that was alone, with no free carriers, the shifts would be roughly 0.2 eV higher for each positive charge and lower for each negative one, which can be 100% of them, and that isn't added. The few drawn atoms leave the zero of the shifts with a hole unsure by about 0.04 eV, or 8% of a shift of 0.5 eV. In five defects' cells, a cutoff of 600 eV or four k-points moved r²SCAN's shifts by at most 0.01 eV, or 2% of their mean size. Between gases, such shifts were within about 5% of those of PySCF with all electrons, though each metal had only two or three gases. No larger cell was tried, and no second code has repeated a film. Against hydroxyls' measured O 1s shifts in eight crystalline hydroxides and oxyhydroxides, r²SCAN's were 14% (0.16 eV) off on average, mostly too small, which passes our bar of 25%. LAK's and HSE06's were 12% off. In amorphous InGaZnO₄, ZnGa₂O₄ and ZnAl₂O₄, seven separations of O 1s from a metal's line, less the same in that metal's own oxide, were 92% (0.23 eV) off in r²SCAN, which misses that bar, though the sources themselves scatter by 0.1 to 0.3 eV. The shifts of metal–metal bonds in GaSe and InSe had the right sign and were 33% too small, but are too few for a test. No shift at a vacancy or a hydride was checked."], "members": [{"member": "cell 1, site 158", "r²SCAN": 0.0}, {"member": "cell 2, site 164", "r²SCAN": 0.0}, {"member": "cell 3, site 134", "r²SCAN": 1.0}, {"member": "cell 4, site 108", "note": "Its form leaves a lasting rearrangement of the film.", "r²SCAN": 0.0}, {"member": "cell 5, site 133", "r²SCAN": 0.0}, {"member": "cell 6, site 131", "note": "Its form leaves a lasting rearrangement of the film.", "r²SCAN": 0.0}, {"member": "cell 7, site 161", "note": "Its form leaves a lasting rearrangement of the film.", "r²SCAN": 0.0}, {"member": "cell 8, site 91", "r²SCAN": 0.0}]}, {"quantity": "the change from the perfect film in the mean initial-state shift of the O other than a hydroxyl's within 4 Å of the defect at charge +2, in eV", "methods_and_checks": ["Plane-wave PAW DFT in VASP 6.6.1, with the potentials In_d, Ga_d_GW, Zn, O and H, at 450 eV, in a periodic amorphous cell of about 72 metal atoms, made self-consistent at the one k-point (¼, ¼, ¼). Each run begins with a rough one in PBEsol, which in a charged cell gives a BRMIX warning, as it starts from neutral atoms. Every run is a single point at a structure that r²SCAN relaxed in our DFT code, in a cell that a learned potential had quenched. A defect's structure is a minimum from a search about one site. It needn't be the lowest there, nor its charge the stable one. The cell has one defect for about 100 O, and a uniform background cancels any charge. Its O are matched to the perfect film's by the least movement, which also names any vacant site, and a distance from the defect is from the nearest of that site and its H. r²SCAN and LAK are meta-GGAs, and HSE06 is a screened hybrid. A shift is a core electron's binding energy, as XPS sees it, less its element's mean in the perfect cell. An initial-state shift has no hole, and is that of the depth of r²SCAN's 1s level, for the metals too. A shift with the hole comes from the cost in total energy of taking an electron from one atom's O 1s, In 3d, Ga 2p or Zn 2p shell and out of the cell, while the valence electrons relax, without spin, and the atoms and the other core electrons are held. That cost less the 1s level's depth is set against its mean over eight O, or two atoms of that metal, drawn at random from the perfect cell, and the difference is added to the initial-state shift. A defect's cell is aligned with the perfect one on the levels of the half of the atoms that lie furthest from the defect. The atoms described are any hydroxyl's O, the nearest metal to any H on metal and, where electrons are trapped, the nearby metal or pair of metals whose spheres gain most s electrons in r²SCAN. Beside an H, those must also match the metals that hold the electrons in our DFT code. If that leaves no O or no metal, the most changed one is added, which is that within 4 Å whose 1s level the defect moves most, up or down. In, Ga and Zn count as bonded to O within 2.65, 2.35 and 2.5 Å, and to H within 2.45, 2.2 and 2.25, and H to O within 1.3. An initial-state shift can have the wrong sign beside a defect: in our first 450 or so defects, r²SCAN's hole added 0.4 to 1.0 eV at a hydroxyl, and took 0.3 to 1.0 eV from a metal with trapped electrons, 0.2 ± 0.1 from a hydride's metal and 0.1 ± 0.2 from an O beside a vacancy. Beside a charged defect that was alone, with no free carriers, the shifts would be roughly 0.2 eV higher for each positive charge and lower for each negative one, which can be 100% of them, and that isn't added. The few drawn atoms leave the zero of the shifts with a hole unsure by about 0.04 eV, or 8% of a shift of 0.5 eV. In five defects' cells, a cutoff of 600 eV or four k-points moved r²SCAN's shifts by at most 0.01 eV, or 2% of their mean size. Between gases, such shifts were within about 5% of those of PySCF with all electrons, though each metal had only two or three gases. No larger cell was tried, and no second code has repeated a film. Against hydroxyls' measured O 1s shifts in eight crystalline hydroxides and oxyhydroxides, r²SCAN's were 14% (0.16 eV) off on average, mostly too small, which passes our bar of 25%. LAK's and HSE06's were 12% off. In amorphous InGaZnO₄, ZnGa₂O₄ and ZnAl₂O₄, seven separations of O 1s from a metal's line, less the same in that metal's own oxide, were 92% (0.23 eV) off in r²SCAN, which misses that bar, though the sources themselves scatter by 0.1 to 0.3 eV. The shifts of metal–metal bonds in GaSe and InSe had the right sign and were 33% too small, but are too few for a test. No shift at a vacancy or a hydride was checked."], "members": [{"member": "cell 1, site 158", "r²SCAN": 0.09}, {"member": "cell 2, site 164", "r²SCAN": 0.14}, {"member": "cell 3, site 134", "r²SCAN": 0.26}, {"member": "cell 4, site 108", "note": "Its form lies over another that a wider search found at its site.", "r²SCAN": 0.21}, {"member": "cell 4, site 108, from a later search", "r²SCAN": 0.26}, {"member": "cell 5, site 133", "r²SCAN": 0.2}, {"member": "cell 6, site 131", "note": "Its form leaves a lasting rearrangement of the film.", "r²SCAN": 0.17}, {"member": "cell 7, site 161", "note": "Its form relaxes to another structure in HSE06.", "r²SCAN": 0.07}, {"member": "cell 8, site 91", "r²SCAN": 0.13}]}, {"quantity": "the change from the perfect film in the number of the cell's O other than a hydroxyl's with an initial-state shift of over +0.8 eV at charge +2", "methods_and_checks": ["Plane-wave PAW DFT in VASP 6.6.1, with the potentials In_d, Ga_d_GW, Zn, O and H, at 450 eV, in a periodic amorphous cell of about 72 metal atoms, made self-consistent at the one k-point (¼, ¼, ¼). Each run begins with a rough one in PBEsol, which in a charged cell gives a BRMIX warning, as it starts from neutral atoms. Every run is a single point at a structure that r²SCAN relaxed in our DFT code, in a cell that a learned potential had quenched. A defect's structure is a minimum from a search about one site. It needn't be the lowest there, nor its charge the stable one. The cell has one defect for about 100 O, and a uniform background cancels any charge. Its O are matched to the perfect film's by the least movement, which also names any vacant site, and a distance from the defect is from the nearest of that site and its H. r²SCAN and LAK are meta-GGAs, and HSE06 is a screened hybrid. A shift is a core electron's binding energy, as XPS sees it, less its element's mean in the perfect cell. An initial-state shift has no hole, and is that of the depth of r²SCAN's 1s level, for the metals too. A shift with the hole comes from the cost in total energy of taking an electron from one atom's O 1s, In 3d, Ga 2p or Zn 2p shell and out of the cell, while the valence electrons relax, without spin, and the atoms and the other core electrons are held. That cost less the 1s level's depth is set against its mean over eight O, or two atoms of that metal, drawn at random from the perfect cell, and the difference is added to the initial-state shift. A defect's cell is aligned with the perfect one on the levels of the half of the atoms that lie furthest from the defect. The atoms described are any hydroxyl's O, the nearest metal to any H on metal and, where electrons are trapped, the nearby metal or pair of metals whose spheres gain most s electrons in r²SCAN. Beside an H, those must also match the metals that hold the electrons in our DFT code. If that leaves no O or no metal, the most changed one is added, which is that within 4 Å whose 1s level the defect moves most, up or down. In, Ga and Zn count as bonded to O within 2.65, 2.35 and 2.5 Å, and to H within 2.45, 2.2 and 2.25, and H to O within 1.3. An initial-state shift can have the wrong sign beside a defect: in our first 450 or so defects, r²SCAN's hole added 0.4 to 1.0 eV at a hydroxyl, and took 0.3 to 1.0 eV from a metal with trapped electrons, 0.2 ± 0.1 from a hydride's metal and 0.1 ± 0.2 from an O beside a vacancy. Beside a charged defect that was alone, with no free carriers, the shifts would be roughly 0.2 eV higher for each positive charge and lower for each negative one, which can be 100% of them, and that isn't added. The few drawn atoms leave the zero of the shifts with a hole unsure by about 0.04 eV, or 8% of a shift of 0.5 eV. In five defects' cells, a cutoff of 600 eV or four k-points moved r²SCAN's shifts by at most 0.01 eV, or 2% of their mean size. Between gases, such shifts were within about 5% of those of PySCF with all electrons, though each metal had only two or three gases. No larger cell was tried, and no second code has repeated a film. Against hydroxyls' measured O 1s shifts in eight crystalline hydroxides and oxyhydroxides, r²SCAN's were 14% (0.16 eV) off on average, mostly too small, which passes our bar of 25%. LAK's and HSE06's were 12% off. In amorphous InGaZnO₄, ZnGa₂O₄ and ZnAl₂O₄, seven separations of O 1s from a metal's line, less the same in that metal's own oxide, were 92% (0.23 eV) off in r²SCAN, which misses that bar, though the sources themselves scatter by 0.1 to 0.3 eV. The shifts of metal–metal bonds in GaSe and InSe had the right sign and were 33% too small, but are too few for a test. No shift at a vacancy or a hydride was checked."], "members": [{"member": "cell 1, site 158", "r²SCAN": 2.0}, {"member": "cell 2, site 164", "r²SCAN": 0.0}, {"member": "cell 3, site 134", "r²SCAN": 2.0}, {"member": "cell 4, site 108", "note": "Its form lies over another that a wider search found at its site.", "r²SCAN": 1.0}, {"member": "cell 4, site 108, from a later search", "r²SCAN": 6.0}, {"member": "cell 5, site 133", "r²SCAN": 0.0}, {"member": "cell 6, site 131", "note": "Its form leaves a lasting rearrangement of the film.", "r²SCAN": 3.0}, {"member": "cell 7, site 161", "note": "Its form relaxes to another structure in HSE06.", "r²SCAN": 0.0}, {"member": "cell 8, site 91", "r²SCAN": 1.0}]}, {"quantity": "the Ga 2p shift of the nearest metal to an H on metal at charge 0, with the hole, in eV", "methods_and_checks": ["Plane-wave PAW DFT in VASP 6.6.1, with the potentials In_d, Ga_d_GW, Zn, O and H, at 450 eV, in a periodic amorphous cell of about 72 metal atoms, made self-consistent at the one k-point (¼, ¼, ¼). Each run begins with a rough one in PBEsol, which in a charged cell gives a BRMIX warning, as it starts from neutral atoms. Every run is a single point at a structure that r²SCAN relaxed in our DFT code, in a cell that a learned potential had quenched. A defect's structure is a minimum from a search about one site. It needn't be the lowest there, nor its charge the stable one. The cell has one defect for about 100 O, and a uniform background cancels any charge. Its O are matched to the perfect film's by the least movement, which also names any vacant site, and a distance from the defect is from the nearest of that site and its H. r²SCAN and LAK are meta-GGAs, and HSE06 is a screened hybrid. A shift is a core electron's binding energy, as XPS sees it, less its element's mean in the perfect cell. An initial-state shift has no hole, and is that of the depth of r²SCAN's 1s level, for the metals too. A shift with the hole comes from the cost in total energy of taking an electron from one atom's O 1s, In 3d, Ga 2p or Zn 2p shell and out of the cell, while the valence electrons relax, without spin, and the atoms and the other core electrons are held. That cost less the 1s level's depth is set against its mean over eight O, or two atoms of that metal, drawn at random from the perfect cell, and the difference is added to the initial-state shift. A defect's cell is aligned with the perfect one on the levels of the half of the atoms that lie furthest from the defect. The atoms described are any hydroxyl's O, the nearest metal to any H on metal and, where electrons are trapped, the nearby metal or pair of metals whose spheres gain most s electrons in r²SCAN. Beside an H, those must also match the metals that hold the electrons in our DFT code. If that leaves no O or no metal, the most changed one is added, which is that within 4 Å whose 1s level the defect moves most, up or down. In, Ga and Zn count as bonded to O within 2.65, 2.35 and 2.5 Å, and to H within 2.45, 2.2 and 2.25, and H to O within 1.3. An initial-state shift can have the wrong sign beside a defect: in our first 450 or so defects, r²SCAN's hole added 0.4 to 1.0 eV at a hydroxyl, and took 0.3 to 1.0 eV from a metal with trapped electrons, 0.2 ± 0.1 from a hydride's metal and 0.1 ± 0.2 from an O beside a vacancy. Beside a charged defect that was alone, with no free carriers, the shifts would be roughly 0.2 eV higher for each positive charge and lower for each negative one, which can be 100% of them, and that isn't added. The few drawn atoms leave the zero of the shifts with a hole unsure by about 0.04 eV, or 8% of a shift of 0.5 eV. In five defects' cells, a cutoff of 600 eV or four k-points moved r²SCAN's shifts by at most 0.01 eV, or 2% of their mean size. Between gases, such shifts were within about 5% of those of PySCF with all electrons, though each metal had only two or three gases. No larger cell was tried, and no second code has repeated a film. Against hydroxyls' measured O 1s shifts in eight crystalline hydroxides and oxyhydroxides, r²SCAN's were 14% (0.16 eV) off on average, mostly too small, which passes our bar of 25%. LAK's and HSE06's were 12% off. In amorphous InGaZnO₄, ZnGa₂O₄ and ZnAl₂O₄, seven separations of O 1s from a metal's line, less the same in that metal's own oxide, were 92% (0.23 eV) off in r²SCAN, which misses that bar, though the sources themselves scatter by 0.1 to 0.3 eV. The shifts of metal–metal bonds in GaSe and InSe had the right sign and were 33% too small, but are too few for a test. No shift at a vacancy or a hydride was checked."], "members": [{"member": "cell 1, site 158, Ga 25 (4 O and 1 H)", "r²SCAN": -0.1, "LAK": -0.1, "HSE06": -0.11}, {"member": "cell 1, site 158, Ga 55 (4 O and 1 H)", "r²SCAN": -0.53, "LAK": -0.52, "HSE06": -0.57}, {"member": "cell 2, site 164, Ga 13 (3 O and 2 H)", "r²SCAN": -0.12, "LAK": -0.14, "HSE06": -0.12}, {"member": "cell 2, site 164, Ga 52 (3 O and 1 H)", "r²SCAN": -0.01, "LAK": -0.02, "HSE06": -0.01}, {"member": "cell 4, site 108, Ga 21 (3 O and 1 H)", "note": "Its form leaves a lasting rearrangement of the film.", "r²SCAN": 0.0, "LAK": 0.01, "HSE06": -0.02}, {"member": "cell 4, site 108, Ga 27 (3 O and 1 H)", "note": "Its form leaves a lasting rearrangement of the film.", "r²SCAN": -0.33, "LAK": -0.33, "HSE06": -0.36}, {"member": "cell 5, site 133, Ga 48 (5 O and 1 H)", "r²SCAN": -0.4, "LAK": -0.35, "HSE06": -0.45}, {"member": "cell 5, site 133, Ga 59 (3 O and 1 H)", "r²SCAN": -0.03, "LAK": -0.05, "HSE06": -0.05}, {"member": "cell 6, site 131, Ga 52 (3 O and 1 H)", "note": "Its form leaves a lasting rearrangement of the film.", "r²SCAN": -0.14, "LAK": -0.13, "HSE06": -0.18}, {"member": "cell 6, site 131, Ga 53 (3 O and 1 H)", "note": "Its form leaves a lasting rearrangement of the film.", "r²SCAN": 0.0, "LAK": 0.0, "HSE06": -0.01}, {"member": "cell 8, site 91, Ga 19 (3 O and 1 H)", "r²SCAN": 0.14, "LAK": 0.14, "HSE06": 0.12}], "agreement": {"margin": 0.05, "all methods": {"on_each_member's_sign": {"agree": 7, "disagree": 0, "too_close_to_tell": 4}, "on_each_pair's_order": {"agree": 44, "disagree": 0, "too_close_to_tell": 11}}, "LAK against r²SCAN": {"on_each_member's_sign": {"agree": 7, "disagree": 0, "too_close_to_tell": 4}, "on_each_pair's_order": {"agree": 44, "disagree": 0, "too_close_to_tell": 11}, "mean_difference": 0.00273, "mean_absolute_difference_as_percent_of_the_mean_size": 7.2, "mean_absolute_difference_in_changes_between_members_as_percent_of_their_mean_size": 8.7}, "HSE06 against r²SCAN": {"on_each_member's_sign": {"agree": 7, "disagree": 0, "too_close_to_tell": 4}, "on_each_pair's_order": {"agree": 46, "disagree": 0, "too_close_to_tell": 9}, "mean_difference": -0.0218, "mean_absolute_difference_as_percent_of_the_mean_size": 13.3, "mean_absolute_difference_in_changes_between_members_as_percent_of_their_mean_size": 8.6}}}, {"quantity": "the Ga 2p shift of the nearest metal to an H on metal at charge +2, with the hole, in eV", "methods_and_checks": ["Plane-wave PAW DFT in VASP 6.6.1, with the potentials In_d, Ga_d_GW, Zn, O and H, at 450 eV, in a periodic amorphous cell of about 72 metal atoms, made self-consistent at the one k-point (¼, ¼, ¼). Each run begins with a rough one in PBEsol, which in a charged cell gives a BRMIX warning, as it starts from neutral atoms. Every run is a single point at a structure that r²SCAN relaxed in our DFT code, in a cell that a learned potential had quenched. A defect's structure is a minimum from a search about one site. It needn't be the lowest there, nor its charge the stable one. The cell has one defect for about 100 O, and a uniform background cancels any charge. Its O are matched to the perfect film's by the least movement, which also names any vacant site, and a distance from the defect is from the nearest of that site and its H. r²SCAN and LAK are meta-GGAs, and HSE06 is a screened hybrid. A shift is a core electron's binding energy, as XPS sees it, less its element's mean in the perfect cell. An initial-state shift has no hole, and is that of the depth of r²SCAN's 1s level, for the metals too. A shift with the hole comes from the cost in total energy of taking an electron from one atom's O 1s, In 3d, Ga 2p or Zn 2p shell and out of the cell, while the valence electrons relax, without spin, and the atoms and the other core electrons are held. That cost less the 1s level's depth is set against its mean over eight O, or two atoms of that metal, drawn at random from the perfect cell, and the difference is added to the initial-state shift. A defect's cell is aligned with the perfect one on the levels of the half of the atoms that lie furthest from the defect. The atoms described are any hydroxyl's O, the nearest metal to any H on metal and, where electrons are trapped, the nearby metal or pair of metals whose spheres gain most s electrons in r²SCAN. Beside an H, those must also match the metals that hold the electrons in our DFT code. If that leaves no O or no metal, the most changed one is added, which is that within 4 Å whose 1s level the defect moves most, up or down. In, Ga and Zn count as bonded to O within 2.65, 2.35 and 2.5 Å, and to H within 2.45, 2.2 and 2.25, and H to O within 1.3. An initial-state shift can have the wrong sign beside a defect: in our first 450 or so defects, r²SCAN's hole added 0.4 to 1.0 eV at a hydroxyl, and took 0.3 to 1.0 eV from a metal with trapped electrons, 0.2 ± 0.1 from a hydride's metal and 0.1 ± 0.2 from an O beside a vacancy. Beside a charged defect that was alone, with no free carriers, the shifts would be roughly 0.2 eV higher for each positive charge and lower for each negative one, which can be 100% of them, and that isn't added. The few drawn atoms leave the zero of the shifts with a hole unsure by about 0.04 eV, or 8% of a shift of 0.5 eV. In five defects' cells, a cutoff of 600 eV or four k-points moved r²SCAN's shifts by at most 0.01 eV, or 2% of their mean size. Between gases, such shifts were within about 5% of those of PySCF with all electrons, though each metal had only two or three gases. No larger cell was tried, and no second code has repeated a film. Against hydroxyls' measured O 1s shifts in eight crystalline hydroxides and oxyhydroxides, r²SCAN's were 14% (0.16 eV) off on average, mostly too small, which passes our bar of 25%. LAK's and HSE06's were 12% off. In amorphous InGaZnO₄, ZnGa₂O₄ and ZnAl₂O₄, seven separations of O 1s from a metal's line, less the same in that metal's own oxide, were 92% (0.23 eV) off in r²SCAN, which misses that bar, though the sources themselves scatter by 0.1 to 0.3 eV. The shifts of metal–metal bonds in GaSe and InSe had the right sign and were 33% too small, but are too few for a test. No shift at a vacancy or a hydride was checked."], "members": [{"member": "cell 1, site 158, Ga 55 (4 O and 1 H)", "r²SCAN": -0.02, "LAK": 0.0, "HSE06": -0.01}, {"member": "cell 2, site 164, Ga 13 (3 O and 1 H)", "r²SCAN": 0.02, "LAK": 0.0, "HSE06": -0.01}, {"member": "cell 4, site 108, Ga 21 (3 O and 1 H)", "note": "Its form lies over another that a wider search found at its site.", "r²SCAN": 0.44, "LAK": 0.45, "HSE06": 0.44}, {"member": "cell 4, site 108, from a later search, Ga 21 (3 O and 1 H)", "r²SCAN": 0.13, "LAK": 0.15, "HSE06": 0.13}, {"member": "cell 5, site 133, Ga 59 (3 O and 1 H)", "r²SCAN": 0.0, "LAK": -0.03, "HSE06": -0.02}, {"member": "cell 6, site 131, Ga 53 (3 O and 1 H)", "note": "Its form leaves a lasting rearrangement of the film.", "r²SCAN": -0.31, "LAK": -0.31, "HSE06": -0.34}, {"member": "cell 8, site 91, Ga 19 (4 O and 1 H)", "r²SCAN": 0.46, "LAK": 0.49, "HSE06": 0.49}], "agreement": {"margin": 0.05, "all methods": {"on_each_member's_sign": {"agree": 4, "disagree": 0, "too_close_to_tell": 3}, "on_each_pair's_order": {"agree": 17, "disagree": 0, "too_close_to_tell": 4}}, "LAK against r²SCAN": {"on_each_member's_sign": {"agree": 4, "disagree": 0, "too_close_to_tell": 3}, "on_each_pair's_order": {"agree": 17, "disagree": 0, "too_close_to_tell": 4}, "mean_difference": 0.00429, "mean_absolute_difference_as_percent_of_the_mean_size": 9.4, "mean_absolute_difference_in_changes_between_members_as_percent_of_their_mean_size": 8.3}, "HSE06 against r²SCAN": {"on_each_member's_sign": {"agree": 4, "disagree": 0, "too_close_to_tell": 3}, "on_each_pair's_order": {"agree": 17, "disagree": 0, "too_close_to_tell": 4}, "mean_difference": -0.00571, "mean_absolute_difference_as_percent_of_the_mean_size": 8.7, "mean_absolute_difference_in_changes_between_members_as_percent_of_their_mean_size": 8.3}}}, {"quantity": "the O 1s shift of a hydroxyl's O at charge +2, with the hole, in eV", "methods_and_checks": ["Plane-wave PAW DFT in VASP 6.6.1, with the potentials In_d, Ga_d_GW, Zn, O and H, at 450 eV, in a periodic amorphous cell of about 72 metal atoms, made self-consistent at the one k-point (¼, ¼, ¼). Each run begins with a rough one in PBEsol, which in a charged cell gives a BRMIX warning, as it starts from neutral atoms. Every run is a single point at a structure that r²SCAN relaxed in our DFT code, in a cell that a learned potential had quenched. A defect's structure is a minimum from a search about one site. It needn't be the lowest there, nor its charge the stable one. The cell has one defect for about 100 O, and a uniform background cancels any charge. Its O are matched to the perfect film's by the least movement, which also names any vacant site, and a distance from the defect is from the nearest of that site and its H. r²SCAN and LAK are meta-GGAs, and HSE06 is a screened hybrid. A shift is a core electron's binding energy, as XPS sees it, less its element's mean in the perfect cell. An initial-state shift has no hole, and is that of the depth of r²SCAN's 1s level, for the metals too. A shift with the hole comes from the cost in total energy of taking an electron from one atom's O 1s, In 3d, Ga 2p or Zn 2p shell and out of the cell, while the valence electrons relax, without spin, and the atoms and the other core electrons are held. That cost less the 1s level's depth is set against its mean over eight O, or two atoms of that metal, drawn at random from the perfect cell, and the difference is added to the initial-state shift. A defect's cell is aligned with the perfect one on the levels of the half of the atoms that lie furthest from the defect. The atoms described are any hydroxyl's O, the nearest metal to any H on metal and, where electrons are trapped, the nearby metal or pair of metals whose spheres gain most s electrons in r²SCAN. Beside an H, those must also match the metals that hold the electrons in our DFT code. If that leaves no O or no metal, the most changed one is added, which is that within 4 Å whose 1s level the defect moves most, up or down. In, Ga and Zn count as bonded to O within 2.65, 2.35 and 2.5 Å, and to H within 2.45, 2.2 and 2.25, and H to O within 1.3. An initial-state shift can have the wrong sign beside a defect: in our first 450 or so defects, r²SCAN's hole added 0.4 to 1.0 eV at a hydroxyl, and took 0.3 to 1.0 eV from a metal with trapped electrons, 0.2 ± 0.1 from a hydride's metal and 0.1 ± 0.2 from an O beside a vacancy. Beside a charged defect that was alone, with no free carriers, the shifts would be roughly 0.2 eV higher for each positive charge and lower for each negative one, which can be 100% of them, and that isn't added. The few drawn atoms leave the zero of the shifts with a hole unsure by about 0.04 eV, or 8% of a shift of 0.5 eV. In five defects' cells, a cutoff of 600 eV or four k-points moved r²SCAN's shifts by at most 0.01 eV, or 2% of their mean size. Between gases, such shifts were within about 5% of those of PySCF with all electrons, though each metal had only two or three gases. No larger cell was tried, and no second code has repeated a film. Against hydroxyls' measured O 1s shifts in eight crystalline hydroxides and oxyhydroxides, r²SCAN's were 14% (0.16 eV) off on average, mostly too small, which passes our bar of 25%. LAK's and HSE06's were 12% off. In amorphous InGaZnO₄, ZnGa₂O₄ and ZnAl₂O₄, seven separations of O 1s from a metal's line, less the same in that metal's own oxide, were 92% (0.23 eV) off in r²SCAN, which misses that bar, though the sources themselves scatter by 0.1 to 0.3 eV. The shifts of metal–metal bonds in GaSe and InSe had the right sign and were 33% too small, but are too few for a test. No shift at a vacancy or a hydride was checked."], "members": [{"member": "cell 1, site 158, O 162 (Ga3)", "r²SCAN": 1.27, "LAK": 1.34, "HSE06": 1.27}, {"member": "cell 2, site 164, O 154 (InGa2)", "r²SCAN": 1.36, "LAK": 1.46, "HSE06": 1.37}, {"member": "cell 3, site 134, O 149 (GaZn2)", "r²SCAN": 1.76, "LAK": 1.88, "HSE06": 1.78}, {"member": "cell 4, site 108, O 163 (GaZn)", "note": "Its form lies over another that a wider search found at its site.", "r²SCAN": 1.83, "LAK": 1.97, "HSE06": 1.88}, {"member": "cell 4, site 108, from a later search, O 151 (Ga2)", "r²SCAN": 1.71, "LAK": 1.89, "HSE06": 1.75}, {"member": "cell 5, site 133, O 92 (GaZn)", "r²SCAN": 0.89, "LAK": 1.01, "HSE06": 0.87}, {"member": "cell 6, site 131, O 97 (InGa)", "note": "Its form leaves a lasting rearrangement of the film.", "r²SCAN": 0.89, "LAK": 1.03, "HSE06": 0.9}, {"member": "cell 7, site 161, O 124 (GaZn2)", "note": "Its form relaxes to another structure in HSE06.", "r²SCAN": 1.54, "LAK": 1.65, "HSE06": 1.53}, {"member": "cell 8, site 91, O 158 (InGaZn)", "r²SCAN": 1.45, "LAK": 1.58, "HSE06": 1.48}], "agreement": {"margin": 0.05, "all methods": {"on_each_member's_sign": {"agree": 9, "disagree": 0}, "on_each_pair's_order": {"agree": 33, "disagree": 0, "too_close_to_tell": 3}}, "LAK against r²SCAN": {"on_each_member's_sign": {"agree": 9, "disagree": 0}, "on_each_pair's_order": {"agree": 34, "disagree": 0, "too_close_to_tell": 2}, "mean_difference": 0.123, "mean_absolute_difference_as_percent_of_the_mean_size": 8.7, "mean_absolute_difference_in_changes_between_members_as_percent_of_their_mean_size": 8.5}, "HSE06 against r²SCAN": {"on_each_member's_sign": {"agree": 9, "disagree": 0}, "on_each_pair's_order": {"agree": 33, "disagree": 0, "too_close_to_tell": 3}, "mean_difference": 0.0144, "mean_absolute_difference_as_percent_of_the_mean_size": 1.5, "mean_absolute_difference_in_changes_between_members_as_percent_of_their_mean_size": 6.7}}}, {"quantity": "the O 1s shift of the most changed O within 4 Å at charge 0, with the hole, in eV", "methods_and_checks": ["Plane-wave PAW DFT in VASP 6.6.1, with the potentials In_d, Ga_d_GW, Zn, O and H, at 450 eV, in a periodic amorphous cell of about 72 metal atoms, made self-consistent at the one k-point (¼, ¼, ¼). Each run begins with a rough one in PBEsol, which in a charged cell gives a BRMIX warning, as it starts from neutral atoms. Every run is a single point at a structure that r²SCAN relaxed in our DFT code, in a cell that a learned potential had quenched. A defect's structure is a minimum from a search about one site. It needn't be the lowest there, nor its charge the stable one. The cell has one defect for about 100 O, and a uniform background cancels any charge. Its O are matched to the perfect film's by the least movement, which also names any vacant site, and a distance from the defect is from the nearest of that site and its H. r²SCAN and LAK are meta-GGAs, and HSE06 is a screened hybrid. A shift is a core electron's binding energy, as XPS sees it, less its element's mean in the perfect cell. An initial-state shift has no hole, and is that of the depth of r²SCAN's 1s level, for the metals too. A shift with the hole comes from the cost in total energy of taking an electron from one atom's O 1s, In 3d, Ga 2p or Zn 2p shell and out of the cell, while the valence electrons relax, without spin, and the atoms and the other core electrons are held. That cost less the 1s level's depth is set against its mean over eight O, or two atoms of that metal, drawn at random from the perfect cell, and the difference is added to the initial-state shift. A defect's cell is aligned with the perfect one on the levels of the half of the atoms that lie furthest from the defect. The atoms described are any hydroxyl's O, the nearest metal to any H on metal and, where electrons are trapped, the nearby metal or pair of metals whose spheres gain most s electrons in r²SCAN. Beside an H, those must also match the metals that hold the electrons in our DFT code. If that leaves no O or no metal, the most changed one is added, which is that within 4 Å whose 1s level the defect moves most, up or down. In, Ga and Zn count as bonded to O within 2.65, 2.35 and 2.5 Å, and to H within 2.45, 2.2 and 2.25, and H to O within 1.3. An initial-state shift can have the wrong sign beside a defect: in our first 450 or so defects, r²SCAN's hole added 0.4 to 1.0 eV at a hydroxyl, and took 0.3 to 1.0 eV from a metal with trapped electrons, 0.2 ± 0.1 from a hydride's metal and 0.1 ± 0.2 from an O beside a vacancy. Beside a charged defect that was alone, with no free carriers, the shifts would be roughly 0.2 eV higher for each positive charge and lower for each negative one, which can be 100% of them, and that isn't added. The few drawn atoms leave the zero of the shifts with a hole unsure by about 0.04 eV, or 8% of a shift of 0.5 eV. In five defects' cells, a cutoff of 600 eV or four k-points moved r²SCAN's shifts by at most 0.01 eV, or 2% of their mean size. Between gases, such shifts were within about 5% of those of PySCF with all electrons, though each metal had only two or three gases. No larger cell was tried, and no second code has repeated a film. Against hydroxyls' measured O 1s shifts in eight crystalline hydroxides and oxyhydroxides, r²SCAN's were 14% (0.16 eV) off on average, mostly too small, which passes our bar of 25%. LAK's and HSE06's were 12% off. In amorphous InGaZnO₄, ZnGa₂O₄ and ZnAl₂O₄, seven separations of O 1s from a metal's line, less the same in that metal's own oxide, were 92% (0.23 eV) off in r²SCAN, which misses that bar, though the sources themselves scatter by 0.1 to 0.3 eV. The shifts of metal–metal bonds in GaSe and InSe had the right sign and were 33% too small, but are too few for a test. No shift at a vacancy or a hydride was checked."], "members": [{"member": "cell 1, site 158, O 162 (Ga4)", "r²SCAN": -0.1, "LAK": -0.12, "HSE06": -0.12}, {"member": "cell 2, site 164, O 155 (Ga2Zn)", "r²SCAN": -0.39, "LAK": -0.43, "HSE06": -0.41}, {"member": "cell 3, site 134, O 158 (InGaZn)", "r²SCAN": -0.73, "LAK": -0.72, "HSE06": -0.76}, {"member": "cell 4, site 108, O 95 (In2GaZn)", "note": "Its form leaves a lasting rearrangement of the film.", "r²SCAN": 0.37, "LAK": 0.39, "HSE06": 0.42}, {"member": "cell 5, site 133, O 159 (Ga3)", "r²SCAN": 0.56, "LAK": 0.59, "HSE06": 0.58}, {"member": "cell 6, site 131, O 113 (InGa2Zn)", "note": "Its form leaves a lasting rearrangement of the film.", "r²SCAN": -0.11, "LAK": -0.12, "HSE06": -0.1}, {"member": "cell 7, site 161, O 102 (Ga3Zn)", "note": "Its form leaves a lasting rearrangement of the film.", "r²SCAN": 0.89, "LAK": 0.88, "HSE06": 0.92}, {"member": "cell 8, site 91, O 87 (Ga3Zn)", "r²SCAN": 0.51, "LAK": 0.52, "HSE06": 0.5}], "agreement": {"margin": 0.05, "all methods": {"on_each_member's_sign": {"agree": 8, "disagree": 0}, "on_each_pair's_order": {"agree": 26, "disagree": 0, "too_close_to_tell": 2}}, "LAK against r²SCAN": {"on_each_member's_sign": {"agree": 8, "disagree": 0}, "on_each_pair's_order": {"agree": 26, "disagree": 0, "too_close_to_tell": 2}, "mean_difference": -0.00125, "mean_absolute_difference_as_percent_of_the_mean_size": 4.1, "mean_absolute_difference_in_changes_between_members_as_percent_of_their_mean_size": 4.2}, "HSE06 against r²SCAN": {"on_each_member's_sign": {"agree": 8, "disagree": 0}, "on_each_pair's_order": {"agree": 26, "disagree": 0, "too_close_to_tell": 2}, "mean_difference": 0.00375, "mean_absolute_difference_as_percent_of_the_mean_size": 5.2, "mean_absolute_difference_in_changes_between_members_as_percent_of_their_mean_size": 5.2}}}, {"quantity": "the In 3d shift of the nearest metal to an H on metal at charge 0, with the hole, in eV", "methods_and_checks": ["Plane-wave PAW DFT in VASP 6.6.1, with the potentials In_d, Ga_d_GW, Zn, O and H, at 450 eV, in a periodic amorphous cell of about 72 metal atoms, made self-consistent at the one k-point (¼, ¼, ¼). Each run begins with a rough one in PBEsol, which in a charged cell gives a BRMIX warning, as it starts from neutral atoms. Every run is a single point at a structure that r²SCAN relaxed in our DFT code, in a cell that a learned potential had quenched. A defect's structure is a minimum from a search about one site. It needn't be the lowest there, nor its charge the stable one. The cell has one defect for about 100 O, and a uniform background cancels any charge. Its O are matched to the perfect film's by the least movement, which also names any vacant site, and a distance from the defect is from the nearest of that site and its H. r²SCAN and LAK are meta-GGAs, and HSE06 is a screened hybrid. A shift is a core electron's binding energy, as XPS sees it, less its element's mean in the perfect cell. An initial-state shift has no hole, and is that of the depth of r²SCAN's 1s level, for the metals too. A shift with the hole comes from the cost in total energy of taking an electron from one atom's O 1s, In 3d, Ga 2p or Zn 2p shell and out of the cell, while the valence electrons relax, without spin, and the atoms and the other core electrons are held. That cost less the 1s level's depth is set against its mean over eight O, or two atoms of that metal, drawn at random from the perfect cell, and the difference is added to the initial-state shift. A defect's cell is aligned with the perfect one on the levels of the half of the atoms that lie furthest from the defect. The atoms described are any hydroxyl's O, the nearest metal to any H on metal and, where electrons are trapped, the nearby metal or pair of metals whose spheres gain most s electrons in r²SCAN. Beside an H, those must also match the metals that hold the electrons in our DFT code. If that leaves no O or no metal, the most changed one is added, which is that within 4 Å whose 1s level the defect moves most, up or down. In, Ga and Zn count as bonded to O within 2.65, 2.35 and 2.5 Å, and to H within 2.45, 2.2 and 2.25, and H to O within 1.3. An initial-state shift can have the wrong sign beside a defect: in our first 450 or so defects, r²SCAN's hole added 0.4 to 1.0 eV at a hydroxyl, and took 0.3 to 1.0 eV from a metal with trapped electrons, 0.2 ± 0.1 from a hydride's metal and 0.1 ± 0.2 from an O beside a vacancy. Beside a charged defect that was alone, with no free carriers, the shifts would be roughly 0.2 eV higher for each positive charge and lower for each negative one, which can be 100% of them, and that isn't added. The few drawn atoms leave the zero of the shifts with a hole unsure by about 0.04 eV, or 8% of a shift of 0.5 eV. In five defects' cells, a cutoff of 600 eV or four k-points moved r²SCAN's shifts by at most 0.01 eV, or 2% of their mean size. Between gases, such shifts were within about 5% of those of PySCF with all electrons, though each metal had only two or three gases. No larger cell was tried, and no second code has repeated a film. Against hydroxyls' measured O 1s shifts in eight crystalline hydroxides and oxyhydroxides, r²SCAN's were 14% (0.16 eV) off on average, mostly too small, which passes our bar of 25%. LAK's and HSE06's were 12% off. In amorphous InGaZnO₄, ZnGa₂O₄ and ZnAl₂O₄, seven separations of O 1s from a metal's line, less the same in that metal's own oxide, were 92% (0.23 eV) off in r²SCAN, which misses that bar, though the sources themselves scatter by 0.1 to 0.3 eV. The shifts of metal–metal bonds in GaSe and InSe had the right sign and were 33% too small, but are too few for a test. No shift at a vacancy or a hydride was checked."], "members": [{"member": "cell 3, site 134, In 3 (5 O and 1 H)", "r²SCAN": -0.27, "LAK": -0.24, "HSE06": -0.29}, {"member": "cell 7, site 161, In 3 (5 O and 1 H)", "note": "Its form leaves a lasting rearrangement of the film.", "r²SCAN": 0.04, "LAK": 0.02, "HSE06": 0.02}, {"member": "cell 8, site 91, In 0 (4 O and 1 H)", "r²SCAN": 0.03, "LAK": 0.03, "HSE06": 0.03}], "agreement": {"margin": 0.05, "all methods": {"on_each_member's_sign": {"agree": 1, "disagree": 0, "too_close_to_tell": 2}, "on_each_pair's_order": {"agree": 2, "disagree": 0, "too_close_to_tell": 1}}, "LAK against r²SCAN": {"on_each_member's_sign": {"agree": 1, "disagree": 0, "too_close_to_tell": 2}, "on_each_pair's_order": {"agree": 2, "disagree": 0, "too_close_to_tell": 1}, "mean_difference": 0.00333, "mean_absolute_difference_as_percent_of_the_mean_size": 14.7, "mean_absolute_difference_in_changes_between_members_as_percent_of_their_mean_size": 16.1}, "HSE06 against r²SCAN": {"on_each_member's_sign": {"agree": 1, "disagree": 0, "too_close_to_tell": 2}, "on_each_pair's_order": {"agree": 2, "disagree": 0, "too_close_to_tell": 1}, "mean_difference": -0.0133, "mean_absolute_difference_as_percent_of_the_mean_size": 11.8, "mean_absolute_difference_in_changes_between_members_as_percent_of_their_mean_size": 6.5}}}, {"quantity": "the Zn 2p shift of the nearest metal to an H on metal at charge 0, with the hole, in eV", "methods_and_checks": ["Plane-wave PAW DFT in VASP 6.6.1, with the potentials In_d, Ga_d_GW, Zn, O and H, at 450 eV, in a periodic amorphous cell of about 72 metal atoms, made self-consistent at the one k-point (¼, ¼, ¼). Each run begins with a rough one in PBEsol, which in a charged cell gives a BRMIX warning, as it starts from neutral atoms. Every run is a single point at a structure that r²SCAN relaxed in our DFT code, in a cell that a learned potential had quenched. A defect's structure is a minimum from a search about one site. It needn't be the lowest there, nor its charge the stable one. The cell has one defect for about 100 O, and a uniform background cancels any charge. Its O are matched to the perfect film's by the least movement, which also names any vacant site, and a distance from the defect is from the nearest of that site and its H. r²SCAN and LAK are meta-GGAs, and HSE06 is a screened hybrid. A shift is a core electron's binding energy, as XPS sees it, less its element's mean in the perfect cell. An initial-state shift has no hole, and is that of the depth of r²SCAN's 1s level, for the metals too. A shift with the hole comes from the cost in total energy of taking an electron from one atom's O 1s, In 3d, Ga 2p or Zn 2p shell and out of the cell, while the valence electrons relax, without spin, and the atoms and the other core electrons are held. That cost less the 1s level's depth is set against its mean over eight O, or two atoms of that metal, drawn at random from the perfect cell, and the difference is added to the initial-state shift. A defect's cell is aligned with the perfect one on the levels of the half of the atoms that lie furthest from the defect. The atoms described are any hydroxyl's O, the nearest metal to any H on metal and, where electrons are trapped, the nearby metal or pair of metals whose spheres gain most s electrons in r²SCAN. Beside an H, those must also match the metals that hold the electrons in our DFT code. If that leaves no O or no metal, the most changed one is added, which is that within 4 Å whose 1s level the defect moves most, up or down. In, Ga and Zn count as bonded to O within 2.65, 2.35 and 2.5 Å, and to H within 2.45, 2.2 and 2.25, and H to O within 1.3. An initial-state shift can have the wrong sign beside a defect: in our first 450 or so defects, r²SCAN's hole added 0.4 to 1.0 eV at a hydroxyl, and took 0.3 to 1.0 eV from a metal with trapped electrons, 0.2 ± 0.1 from a hydride's metal and 0.1 ± 0.2 from an O beside a vacancy. Beside a charged defect that was alone, with no free carriers, the shifts would be roughly 0.2 eV higher for each positive charge and lower for each negative one, which can be 100% of them, and that isn't added. The few drawn atoms leave the zero of the shifts with a hole unsure by about 0.04 eV, or 8% of a shift of 0.5 eV. In five defects' cells, a cutoff of 600 eV or four k-points moved r²SCAN's shifts by at most 0.01 eV, or 2% of their mean size. Between gases, such shifts were within about 5% of those of PySCF with all electrons, though each metal had only two or three gases. No larger cell was tried, and no second code has repeated a film. Against hydroxyls' measured O 1s shifts in eight crystalline hydroxides and oxyhydroxides, r²SCAN's were 14% (0.16 eV) off on average, mostly too small, which passes our bar of 25%. LAK's and HSE06's were 12% off. In amorphous InGaZnO₄, ZnGa₂O₄ and ZnAl₂O₄, seven separations of O 1s from a metal's line, less the same in that metal's own oxide, were 92% (0.23 eV) off in r²SCAN, which misses that bar, though the sources themselves scatter by 0.1 to 0.3 eV. The shifts of metal–metal bonds in GaSe and InSe had the right sign and were 33% too small, but are too few for a test. No shift at a vacancy or a hydride was checked."], "members": [{"member": "cell 3, site 134, Zn 64 (3 O and 1 H)", "r²SCAN": 0.51, "LAK": 0.55, "HSE06": 0.52}, {"member": "cell 7, site 161, Zn 71 (3 O and 1 H)", "note": "Its form leaves a lasting rearrangement of the film.", "r²SCAN": 0.55, "LAK": 0.55, "HSE06": 0.54}], "agreement": {"margin": 0.05, "all methods": {"on_each_member's_sign": {"agree": 2, "disagree": 0}, "on_each_pair's_order": {"agree": 0, "disagree": 0, "too_close_to_tell": 1}}, "LAK against r²SCAN": {"on_each_member's_sign": {"agree": 2, "disagree": 0}, "on_each_pair's_order": {"agree": 0, "disagree": 0, "too_close_to_tell": 1}, "mean_difference": 0.02, "mean_absolute_difference_as_percent_of_the_mean_size": 3.8, "mean_absolute_difference_in_changes_between_members_as_percent_of_their_mean_size": null}, "HSE06 against r²SCAN": {"on_each_member's_sign": {"agree": 2, "disagree": 0}, "on_each_pair's_order": {"agree": 0, "disagree": 0, "too_close_to_tell": 1}, "mean_difference": 0.0, "mean_absolute_difference_as_percent_of_the_mean_size": 1.9, "mean_absolute_difference_in_changes_between_members_as_percent_of_their_mean_size": null}}}, {"quantity": "the Zn 2p shift of the nearest metal to an H on metal at charge +2, with the hole, in eV", "methods_and_checks": ["Plane-wave PAW DFT in VASP 6.6.1, with the potentials In_d, Ga_d_GW, Zn, O and H, at 450 eV, in a periodic amorphous cell of about 72 metal atoms, made self-consistent at the one k-point (¼, ¼, ¼). Each run begins with a rough one in PBEsol, which in a charged cell gives a BRMIX warning, as it starts from neutral atoms. Every run is a single point at a structure that r²SCAN relaxed in our DFT code, in a cell that a learned potential had quenched. A defect's structure is a minimum from a search about one site. It needn't be the lowest there, nor its charge the stable one. The cell has one defect for about 100 O, and a uniform background cancels any charge. Its O are matched to the perfect film's by the least movement, which also names any vacant site, and a distance from the defect is from the nearest of that site and its H. r²SCAN and LAK are meta-GGAs, and HSE06 is a screened hybrid. A shift is a core electron's binding energy, as XPS sees it, less its element's mean in the perfect cell. An initial-state shift has no hole, and is that of the depth of r²SCAN's 1s level, for the metals too. A shift with the hole comes from the cost in total energy of taking an electron from one atom's O 1s, In 3d, Ga 2p or Zn 2p shell and out of the cell, while the valence electrons relax, without spin, and the atoms and the other core electrons are held. That cost less the 1s level's depth is set against its mean over eight O, or two atoms of that metal, drawn at random from the perfect cell, and the difference is added to the initial-state shift. A defect's cell is aligned with the perfect one on the levels of the half of the atoms that lie furthest from the defect. The atoms described are any hydroxyl's O, the nearest metal to any H on metal and, where electrons are trapped, the nearby metal or pair of metals whose spheres gain most s electrons in r²SCAN. Beside an H, those must also match the metals that hold the electrons in our DFT code. If that leaves no O or no metal, the most changed one is added, which is that within 4 Å whose 1s level the defect moves most, up or down. In, Ga and Zn count as bonded to O within 2.65, 2.35 and 2.5 Å, and to H within 2.45, 2.2 and 2.25, and H to O within 1.3. An initial-state shift can have the wrong sign beside a defect: in our first 450 or so defects, r²SCAN's hole added 0.4 to 1.0 eV at a hydroxyl, and took 0.3 to 1.0 eV from a metal with trapped electrons, 0.2 ± 0.1 from a hydride's metal and 0.1 ± 0.2 from an O beside a vacancy. Beside a charged defect that was alone, with no free carriers, the shifts would be roughly 0.2 eV higher for each positive charge and lower for each negative one, which can be 100% of them, and that isn't added. The few drawn atoms leave the zero of the shifts with a hole unsure by about 0.04 eV, or 8% of a shift of 0.5 eV. In five defects' cells, a cutoff of 600 eV or four k-points moved r²SCAN's shifts by at most 0.01 eV, or 2% of their mean size. Between gases, such shifts were within about 5% of those of PySCF with all electrons, though each metal had only two or three gases. No larger cell was tried, and no second code has repeated a film. Against hydroxyls' measured O 1s shifts in eight crystalline hydroxides and oxyhydroxides, r²SCAN's were 14% (0.16 eV) off on average, mostly too small, which passes our bar of 25%. LAK's and HSE06's were 12% off. In amorphous InGaZnO₄, ZnGa₂O₄ and ZnAl₂O₄, seven separations of O 1s from a metal's line, less the same in that metal's own oxide, were 92% (0.23 eV) off in r²SCAN, which misses that bar, though the sources themselves scatter by 0.1 to 0.3 eV. The shifts of metal–metal bonds in GaSe and InSe had the right sign and were 33% too small, but are too few for a test. No shift at a vacancy or a hydride was checked."], "members": [{"member": "cell 3, site 134, Zn 64 (4 O and 1 H)", "r²SCAN": 1.02, "LAK": 1.07, "HSE06": 1.05}, {"member": "cell 7, site 161, Zn 62 (3 O and 1 H)", "note": "Its form relaxes to another structure in HSE06.", "r²SCAN": 0.46, "LAK": 0.42, "HSE06": 0.46}], "agreement": {"margin": 0.05, "all methods": {"on_each_member's_sign": {"agree": 2, "disagree": 0}, "on_each_pair's_order": {"agree": 1, "disagree": 0}}, "LAK against r²SCAN": {"on_each_member's_sign": {"agree": 2, "disagree": 0}, "on_each_pair's_order": {"agree": 1, "disagree": 0}, "mean_difference": 0.005, "mean_absolute_difference_as_percent_of_the_mean_size": 6.1, "mean_absolute_difference_in_changes_between_members_as_percent_of_their_mean_size": 16.1}, "HSE06 against r²SCAN": {"on_each_member's_sign": {"agree": 2, "disagree": 0}, "on_each_pair's_order": {"agree": 1, "disagree": 0}, "mean_difference": 0.015, "mean_absolute_difference_as_percent_of_the_mean_size": 2.0, "mean_absolute_difference_in_changes_between_members_as_percent_of_their_mean_size": 5.4}}}]}